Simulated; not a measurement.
{"formula": "Ra2YbSnO6", "space_group": "Fm-3m", "property": "relaxed structure and formation energy", "method": {"name": "r²SCAN", "program": "our DFT code", "known_error": "On oxides and halides in our tests, it missed measured formation enthalpies by 0.07 eV per atom and volumes by 1% on average."}, "notes": ["A learned potential took the relaxation's first steps, and DFT finished it. No distortion of lower symmetry was looked for, except any that an order of spins or orbitals brings, so the crystal may be unstable against one.", "The values with spin–orbit coupling rest on a further run, with no atom moved and the spins started along c. All the others leave it out. In our tests on six compounds, our DFT code and VASP differed by 0.01 eV per atom on average in the coupling's effect on the formation energy.", "The hull is built from a list of measured and predicted phases of these elements, in the same method. Most of those were relaxed by a learned potential and then loosely by DFT, which in a few left the potential's cell as it was.", "The formation energy is relative to bcc Ra, fcc Yb, grey Sn and O₂ molecules.", "Our list of phases has no other structure of this formula, so none was compared.", "Nearly all the compounds of Ra from which the hull is built are copies of like elements' compounds, so a missing competing phase is likelier than usual.", "r²SCAN binds trivalent Yb too weakly, by about 0.6 eV for each Yb atom beyond its usual error, and divalent YbCl₂ by 0.4, in our tests against measurement. It also puts Yb's filled 4f levels too high, which narrows the gap of a compound of divalent Yb or closes it.", "Radium has no stable isotope, so this crystal is radioactive.", "r²SCAN can give a metal moments that are too large, or that the real one lacks, and can choose the wrong order."], "caution": "Some of these results are doubtful; see the notes after them.", "structure": {"cell": {"a": 8.502}, "sites": [["Ra", "8c", 0.25, 0.25, 0.25], ["Yb", "4a", 0, 0, 0], ["Sn", "4b", 0.5, 0.5, 0.5], ["O", "24e", 0.2554, 0, 0]], "relaxed_in": "r²SCAN", "before_relaxation": {"source": "a guess, made by putting other elements into another crystal's structure, with its cell estimated from like compounds, by learned potentials and a fit to DFT's volumes", "space_group": "Fm-3m", "cell": {"a": 8.464}, "sites": [["Ra", "8c", 0.25, 0.25, 0.25], ["Yb", "4a", 0, 0, 0], ["Sn", "4b", 0.5, 0.5, 0.5], ["O", "24e", 0.2555, 0, 0]]}}, "values": {"formation_energy_eV_per_atom": -2.624, "energy_above_hull_meV_per_atom": 3, "cohesive_energy_eV_per_atom": 5.15, "band_gap_eV": 0.0, "states_at_fermi_level_per_eV_per_atom": 0.3, "unenhanced_sommerfeld_coefficient_mJ_per_K2_per_mol_of_atoms": 0.7, "density_g_per_cm3": 9.08, "volume_Å3_per_atom": 15.37, "magnetic_order": "antiferromagnetic", "kind_of_order_is_decided_in_this_method": true, "net_moment_μB_per_formula_unit": 0.0, "formation_energy_with_spin_orbit_eV_per_atom": -2.64, "band_gap_with_spin_orbit_eV": 0.0, "states_at_fermi_level_with_spin_orbit_per_eV_per_atom": 0.28, "dimensions_of_bonding": 3, "is_polar": false, "nearest_neighbours_Å": {"Sn–O": 2.08, "Yb–O": 2.17, "Ra–O": 3.01}, "neighbours": {"Ra": "12 O at 3.01 Å [RaO₁₂ cuboctahedron]", "Yb": "6 O at 2.17 Å [YbO₆ octahedron]", "Sn": "6 O at 2.08 Å [SnO₆ octahedron]", "O": "1 Sn at 2.08 Å, 1 Yb at 2.17 Å and 4 Ra at 3.01 Å"}, "shortest_distances_of_other_pairs_Å": {"Ra–Yb": 3.68, "Ra–Sn": 3.68}, "lowest_mixture_of_other_formulas": [{"formula": "Ra3Sn2O7", "space_group": "I4/mmm", "share_of_atoms": 0.6, "formation_energy_eV_per_atom": -2.441, "structure_is_by_analogy": true}, {"formula": "Yb2O3", "space_group": "Ia-3", "share_of_atoms": 0.25, "formation_energy_eV_per_atom": -3.469, "structure_is_from": "the Materials Project"}, {"formula": "RaO2", "space_group": "I4/mmm", "share_of_atoms": 0.15, "formation_energy_eV_per_atom": -1.966, "structure_is_by_analogy": true}], "energy_above_that_mixture_meV_per_atom": 3}, "notes_on_the_results": {"notes": ["The states at the Fermi level are averaged over about 0.1 eV. Its bands overlap so little that this average may be what gives it most of them, so they and the Sommerfeld coefficient are only rough.", "Through its 12 O, Ra shares faces with 6 Ra, 4 Yb and 4 Sn, and corners with 12 Ra. Through its 6 O, Yb shares faces with 8 Ra, and corners with 6 Sn. Through its 6 O, Sn shares faces with 8 Ra, and corners with 6 Yb.", "The relaxed crystal is itself among the listed phases, one built by analogy with a form of Ba₂CeSnO₆.", "The starting structure's symmetry leaves electrons in a partly filled degenerate level, so strains that split it were tried too, and led to this state.", "Spin–orbit coupling, which the search of orders leaves out, splits an f shell's levels by itself, so the real crystal may gain nothing by distorting.", "A distortion to a lower symmetry strains the crystal by up to 0.2% and shifts atoms by up to 0.01 Å, which is averaged out in the structure that is given. Before that averaging, Yb has 6 O (4 at 2.16 and 2 at 2.19 Å).", "Any gap is under 0.05 eV, as the valence and conduction bands touch or nearly do. They are at most 0.01 eV apart.", "With spin–orbit coupling it has no gap, as the valence and conduction bands touch.", "With an open 4f shell on Yb, the crystal may really have a gap: in our tests r²SCAN left none in NaYbS₂, to which HSE06 gave 2.2 eV."]}, "run_times": {"relaxation_and_ground_state": ["The learned potential PET-MAD, first guess at the structure, which DFT may not use (10 atoms): 12 s on 4 vCPUs (AMD EPYC).", "Our DFT code, r²SCAN single point, 15 runs: from 10 s (10 atoms, 5×5×5 k-mesh, light settings) to 5.3 min (20 atoms, 64 k-points, spin-polarised, light settings) on 4 vCPUs (Intel Xeon), summing to 18 min.", "Our DFT code, r²SCAN single point, 2 runs (20 atoms, spin-polarised): 2.1 min (256 k-points) and 2.5 min (64 k-points, light settings) on 16 vCPUs (Intel Xeon).", "Our DFT code, r²SCAN relaxation, 7 runs (spin-polarised): from 33 s (10 atoms, 6×6×6 k-mesh, 5 steps) to 8.6 min (20 atoms, 256 k-points, 5 steps) on 16 vCPUs, summing to 27 min.", "Our DFT code, r²SCAN single point with band energies, 2 runs (20 atoms, 256 k-points, spin-polarised): 3.4 min (bands at 13 k-points) and 3.7 min (bands at 233 k-points) on 16 vCPUs (Intel Xeon).", "Our DFT code, r²SCAN single point with density of states (20 atoms, 64 k-points, 512-point k-mesh for the density of states, spin-polarised): 45 s on 16 vCPUs (AMD EPYC).", "Our DFT code, r²SCAN+SOC single point with density of states, with its SCF unconverged (20 atoms, 64 k-points, 512-point k-mesh for the density of states): 15 min on 16 vCPUs (AMD EPYC).", "Our DFT code, r²SCAN+SOC single point with density of states (20 atoms, 64 k-points, 512-point k-mesh for the density of states): 25 min on 32 vCPUs (Intel Xeon).", "Our DFT code, r²SCAN+SOC single point with band energies, with its SCF unconverged (20 atoms, 64 k-points, bands at 12 k-points): 32 min on 16 vCPUs (Intel Xeon).", "Our DFT code, r²SCAN+SOC single point with band energies (20 atoms, 64 k-points, bands at 12 k-points): 25 min on 32 vCPUs (Intel Xeon).", "Together these used 51 vCPU-hours."]}}